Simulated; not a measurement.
{"formula": "Zr6C2ON3", "space_group": "C2/m", "property": "plasma frequency and Fermi velocity", "method": {"name": "r²SCAN", "program": "The DFT code and BoltzTraP2 26.3.1", "known_error": "In our tests on 28 metals, its plasma frequencies missed the measured ones by 13% in the median and were mostly too high, most of all in the magnets Fe and FeSn, at 1.7 and 2.6 times the measured."}, "notes": ["BoltzTraP2 interpolated the bands from 2846 irreducible k-points. The sums over the Fermi surface are at 300 K, without spin–orbit coupling. The plasma frequency is Drude's, unscreened. All electrons are taken to have one mean free path λ, which isn't calculated. Correlations that make electrons heavier are left out."], "values": {"plasma_frequency_eV": 4.88, "rms_fermi_velocity_1e5_m_per_s": 7.03, "resistivity_times_mean_free_path_1e-16_ohm_m2": 15.4, "lowest_plasma_frequency_eV": 3.93, "highest_plasma_frequency_eV": 6.09, "resistivity_times_mean_free_path_along_best_axis_1e-16_ohm_m2": 10.2, "resistivity_times_mean_free_path_along_worst_axis_1e-16_ohm_m2": 23.4}, "structure": {"cell": {"a": 5.683, "b": 9.845, "c": 5.671, "beta": 109.68}, "sites": [["Zr", "4i", 0.2637, 0, 0.7412], ["Zr", "8j", 0.243, 0.3261, 0.7519], ["C", "4g", 0, 0.3343, 0], ["O", "2a", 0, 0, 0], ["N", "2d", 0, 0.5, 0.5], ["N", "4h", 0, 0.1676, 0.5]], "relaxed_in": "r²SCAN", "starting_structure": "a calculated one from the Alexandria database"}, "ground_state": {"method": "r²SCAN", "program": "dft", "energy_above_hull_meV_per_atom": 11, "magnetic_order": "none"}, "notes_on_the_results": {"notes": ["The plasma frequency is 6.09 eV at 13° from [101], 4.35 along b and 3.93 at 13° from [10−1], with a root mean square of 4.88. On their own k-mesh, these sums have 0.23 states per eV and atom at the Fermi level.", "The resistivity times λ is 10.2 × 10⁻¹⁶ Ω m² at 13° from [101], 18.5 along b and 23.4 at 13° from [10−1], with a harmonic mean of 15.4."]}, "run_times": {"this_property": ["r²SCAN single point with band energies, 8 runs (12 atoms, 288 k-points): from 12 s (bands at 320 k-points) to 42 s (bands at 1,423 k-points) on 16 vCPUs (AMD EPYC), summing to 2.9 min.", "BoltzTraP2, band interpolation and Boltzmann transport, 4 runs (12 atoms, 6 bands): from 13 s (150 irreducible k-points) to 69 s (2,846 irreducible k-points) on 4 vCPUs (AMD EPYC), summing to 1.9 min.", "Together these used 54 vCPU-minutes."]}}